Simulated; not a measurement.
{"formula": "FeNi8", "space_group": "I4/mmm", "property": "magnetic moments under pressure", "method": {"name": "r²SCAN, from cells of slightly less and more volume with the shape and atoms relaxed, at 0 K", "program": "dft", "known_error": "In our tests of r²SCAN on three strongly magnetic metals, the net moment's fall with pressure was within 12% of the measured one in two of them, but three times too small in YFe₂, and in 29 crystals whose d ln m/d ln V was 1 or more, another meta-GGA found no magnetic order in half, and typically differed by a factor of two in the rest."}, "notes": ["The remaining notes are on the crystal's structure and ground state.", "r²SCAN can give a metal moments that are too large, or that the real one lacks, and can choose the wrong order."], "structure": {"cell": {"a": 7.401, "c": 3.489}, "sites": [["Fe", "2a", 0, 0, 0], ["Ni", "8h", 0.3339, 0.3339, 0], ["Ni", "8i", 0.3333, 0, 0]], "relaxed_in": "r²SCAN", "starting_structure": "a calculated one from the Alexandria database"}, "values": {"log_moment_slope_with_log_volume": 0.43, "hydrostatic_bulk_modulus_GPa": 221}, "ground_state": {"method": "r²SCAN", "program": "dft", "energy_above_hull_meV_per_atom": 0, "magnetic_order": "ferromagnetic"}, "notes_on_the_results": {"notes": ["With 2% less and more volume (steps of 0.02 in ln V), and the shape and atoms relaxed, in the same magnetic order, the pressure changes by +4.63 and −4.20 GPa, which is a bulk modulus of 221 GPa. Each 1% of volume changes a by 0.33% and c by 0.33%.", "The integral of the spin density's size, which is 1.15 μB per atom, changes by −0.87% when squeezed and by +0.84% when stretched, so d ln m/d ln V is 0.43. The net moment changes by −0.045 and +0.041 μB per formula unit."]}, "run_times": {"this_property": ["r²SCAN relaxation in a fixed cell, 7 runs (9 atoms, 1,029 k-points, spin-polarised): from 17 s (1 step) to 25 s (3 steps) on 16 vCPUs (AMD EPYC), summing to 2.4 min."]}}